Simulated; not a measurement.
{"what": "Modifying a surface, as before an etch: N replaced by 3 F, on β-Si₃N₄(0001) with 6.0 F and 6.0 NH per nm²", "coverage": "2 exchanges in the cell, which is 1.3 per nm², or 2/3 for each (1×1) cell of the unreconstructed face", "series": "The coverage changes, through 1, 2, 3, 4 and 6 in the cell.", "method": "Plane-wave PAW DFT in our DFT code, with a smooth cutoff centred on 570 eV, a Γ-centred 2×2 mesh, a dipole correction, and Gaussian smearing of 0.02 eV, extrapolated to zero. Slabs and gases were relaxed in r²SCAN+rVV10. RPBE, rev-vdW-DF2 and HSE06 are single points on the r²SCAN+rVV10 structures and lattice, and of those only rev-vdW-DF2 has dispersion. The cell keeps the untreated lattice, so a modified layer can be strained. Energies have no zero-point, thermal or spin–orbit terms, and none is a barrier. Each slab's energy had a search for lower electronic states, spin-polarised ones included (a lighter one in HSE06). Each gas is the lowest of a few shapes, in each functional's own lowest spin, which needn't be the measured ground state.", "starting_surface": "F₉H₂₇N₆₀Si₄₅, over 149.9 Å². The slab was cut from the bulk crystal, with five atomic planes. Its lowest layers are held at the bulk's places, and their cut bonds are capped with H. Its top was annealed with the learned potential PET-MAD-S 1.6, and r²SCAN+rVV10 then chose among several forms. The crystal's own narrow channels run straight through the slab, to its held back. Its lowest empty level lies at its back.", "search": "Basin hopping with short anneals, on the learned potentials PET-MAD-XS and PET-MAD-S (1.6), which have no spin, tried 6,911 structures, with the added atoms on the surface, in its bonds and beneath it. From the lowest, 200 more were tried on another learned potential. In at least one round the lowest there didn't count, as part of its layer had come off or stood too high. The lowest structures at a lower coverage (repeated at other sites) and at a neighbouring coverage (after a further search) were also tried here, first on a learned potential. The structure shown was missed by this coverage's own search, and found by a further search from a neighbouring coverage's lowest. The surface's own atoms could move, but none was added or lost beyond the exchange, which fixes only the net composition. A structure didn't count if a molecule had come off, if two like added atoms had bonded, if one lay among the held atoms, or if it stood over 6 Å above the starting top. DFT calculated 22 of them and relaxed 13, with PET-MAD-S choosing the optimiser's steps. The lowest in this cell needn't be the real surface's form, nor one that it can reach.", "known_errors": "This surface's values haven't been checked against measurements. On elemental metals, r²SCAN+rVV10 overbound 14 measured adatoms by a mean 12% of their bonds (0.41 eV), and RPBE erred by 5%. Against nine measured enthalpies of reactions among main-group gases, the bare electronic energies were off by a mean 2% (0.16 eV) in r²SCAN+rVV10, 8% in RPBE, 5% in rev-vdW-DF2 and 2% in HSE06. Against four of tungsten's fluorides, which also lack spin–orbit coupling, r²SCAN+rVV10 overbound by a mean 7% (0.9 eV). Removal energies haven't been checked against measurements, and aren't etch rates. They can jump by several eV between coverages, with how well the hole heals. Of about 1,600 whose remaining atoms another calculation also reached, a fifth were over 10% lower with the rest in its lowest known form. RPBE's removal energies can be far below the others'. In one test each on Si, TiN and HfO₂, relaxing the slabs in RPBE at its own volume raised them by 1, 5 and 19% (up to 0.65 eV), which closed under a fifth of that difference. A second search, twice as hard and from another seed, ended over 0.05 eV a cell above or below the first in 3 of 78 plain overlayers, and in 33 of 76 rebuilt layers. Those 33 differed by a median 3% of the mean reaction energy (0.04 eV), and four by over 10%. On the same structures and one k-point, VASP differed from our DFT code by a mean 0.7% in both 173 reaction energies (0.01 eV) and 100 removal energies (0.03 eV). Lower structures can still have been missed. A rebuilt layer's shift of levels depends on the structure that its search ended in, which all the methods share. In 76 such layers a second search moved it by a mean 22% (0.24 eV) in r²SCAN+rVV10, and by up to 2 eV, with a change of sign. It moved 78 plain overlayers' shifts by a mean 4%, and seven of those by 0.05 to 0.5 eV.", "lowest_structure_in_r²SCAN+rVV10": "Back bonds broken in the cell, besides those of the atoms that were exchanged: 2. Added atoms that lie beneath a neighbour: 0. Atoms other than H, N, O, S and halogens that lie over 1.2 Å from the starting places that they best match: 2 Si (up to 2.0 Å; 2 lifted by over 1.5 Å, and at most 1.8).", "reaction_energies_eV (negative is downhill)": [{"reaction": "N(surface) + 3 HF(g) → 3 F(surface) + NH₃(g)", "mean_from_the_starting_surface": {"r²SCAN+rVV10": -2.66, "RPBE": -2.11, "rev-vdW-DF2": -2.29, "HSE06": -2.26}, "methods_on_its_sign": "they agree", "mean_from_1_to_2_in_the_cell": {"r²SCAN+rVV10": -2.67, "RPBE": -2.11, "rev-vdW-DF2": -2.3, "HSE06": -2.27}}, {"reaction": "N(surface) + 3/2 F₂(g) → 3 F(surface) + 1/2 N₂(g)", "mean_from_the_starting_surface": {"r²SCAN+rVV10": -10.1, "RPBE": -9.4, "rev-vdW-DF2": -9.59, "HSE06": -9.87}, "methods_on_its_sign": "they agree"}], "taking_off_an_atom": {"about": "The energy to take one atom of the surface into the gas, alone or with ligands from within 5 Å. PET-MAD-S ranked up to 12 unlike atoms that have enough within that reach, mostly with only their own and the nearest others, and DFT relaxed what the easiest of those left behind. That had no further search, so each value is an upper bound on its reaction's energy in this cell. A lone atom was taken from a modified site. Bonds and moves are net changes, since a like atom can drop into the hole. Only these products were tried.", "from_this_surface": [{"leaves_as": "SiF₄(g)", "its_unpaired_electrons_in_r²SCAN+rVV10": 0, "energy_eV": {"r²SCAN+rVV10": 3.84, "RPBE": 2.9, "rev-vdW-DF2": 3.51, "HSE06": 3.43}, "methods_on_the_sign": "they agree", "bonds_cut": {"Si–N": 1, "Si–F": 1}, "net_bonds_gained_by_the_rest": {"Si–F": 1}, "its_ligands": "It had 3 of its 4 ligands, and took 1 from other atoms.", "atoms_tried": 11, "largest_move_of_the_rest_Å": 1.14}]}, "the_modified_layer": {"about": "All in r²SCAN+rVV10, as means over each group. For the surface's own atoms, two numbers are the values before and after the modification. Bonds are judged by distance. A back bond joins two of the starting surface's atoms, other than H and terminal groups, and counts as broken once it's 25% longer or another atom has gone into it. ICOHP (more negative for a stronger covalent bond, and not a bond energy) and the bond order ICOBI come from our DFT code's own, still provisional projection, and compare only between bonds of the same elements. Bader's charges are left out where their basins are in doubt. Löwdin's depend on the projection, and show only trends.", "added_atoms": [{"atoms": "6 F, bonded to 1 Si", "height_over_those_Å": 1.0, "Bader_charge_e": -0.86, "Löwdin_charge_e": -0.46, "F–Si": {"length_Å": 1.575, "ICOHP_eV": -9.1, "ICOBI": 0.68}}], "lowest_and_highest_added_atom_over_the_starting_top_Å": [-1.49, 1.76], "mean_distance_to_the_nearest_like_added_atom_Å": {"F": 2.62}, "the_surface's_atoms": [{"atoms": "2 Si, bonded to 1 F of the added atoms", "rise_Å": -0.05, "Bader_charge_e": [3.22, 3.26], "change_of_Löwdin_charge_e": 0.13, "back_bonds_an_atom": {"before": 4.0, "kept": 3.0, "lost_in_the_exchange": 1.0}, "kept_back_bonds": {"to": "N", "length_Å": [1.737, 1.718], "ICOHP_eV": [-8.06, -8.36], "ICOBI": [0.778, 0.8]}}, {"atoms": "2 lifted Si, bonded to 2 F of the added atoms", "rise_Å": 1.84, "Bader_charge_e": [3.27, 3.34], "change_of_Löwdin_charge_e": 0.27, "back_bonds_an_atom": {"before": 3.0, "kept": 1.0, "broken": 1.0, "lost_in_the_exchange": 1.0}, "kept_back_bonds": {"to": "N", "length_Å": [1.715, 1.704], "ICOHP_eV": [-8.2, -8.58], "ICOBI": [0.783, 0.835]}}], "broken_back_bonds_in_the_cell": 2}, "levels_eV": {"about": "The edges are the highest filled and lowest empty levels on the mesh, from the vacuum over the top face. The whole slab's are often states of its untreated back, so the upper half's take only levels with a third or more of their weight above about the starting slab's middle, and can jump by 1 eV or more as a level crosses that share. They are a thin slab's, which may be surface states, and aren't the bulk's ionisation energy or electron affinity.", "edges": {"r²SCAN+rVV10": {"before": {"whole_slab": [-6.26, -1.6], "upper_half": [-6.26, -0.93]}, "after": {"whole_slab": [-6.68, -2.02], "upper_half": [-6.68, -1.33]}}, "HSE06": {"before": {"whole_slab": [-6.92, -1.87], "upper_half": [-6.92, -0.9]}, "after": {"whole_slab": [-7.36, -2.3], "upper_half": [-7.36, -1.24]}}}, "rise_of_the_vacuum_level_over_the_held_atoms'_potential": {"r²SCAN+rVV10": 0.42, "RPBE": 0.41, "rev-vdW-DF2": 0.4, "HSE06": 0.44}}, "other_structures": {"others_that_r²SCAN+rVV10_relaxed_to_within_0.01_to_0.2_eV_a_cell": 0, "some_with_other_sites_or_bonds (which needn't be the next lowest)": [{"r²SCAN+rVV10_energy_above_this_one_eV_a_cell": 0.45, "added_atoms": "5 F bonded to 1 Si; 1 F bonded to 1 H. Broken bonds of the surface's own: 1. New ones: 1."}, {"r²SCAN+rVV10_energy_above_this_one_eV_a_cell": 2.44, "added_atoms": "6 F bonded to 1 Si. Broken bonds of the surface's own: 0."}]}, "structure": {"about": "Relaxed in r²SCAN+rVV10, in Cartesian Å, and without its 60 deepest atoms.", "cell": [[13.158, 0.0, 0.0], [-6.579, 11.395, 0.0], [0.0, 0.0, 28.0]], "added": ["F 2.82 3.30 12.02", "F 3.05 10.72 11.90", "F 0.54 10.65 11.49", "F 0.40 2.94 11.36", "F -0.20 9.98 8.79", "F -0.21 2.40 8.77"], "others": ["Si 1.87 2.91 10.83", "Si 1.94 10.49 10.81", "F 2.23 1.40 10.52", "F 2.09 8.97 10.42", "F 0.15 5.31 10.27", "F 6.72 1.51 10.26", "F 4.48 4.87 10.25", "F 6.77 8.93 10.25", "F 8.65 5.20 10.25", "F -2.16 8.69 10.23", "F 11.15 1.11 10.21", "H 4.71 9.60 9.82", "H 6.00 6.37 9.81", "H -1.94 5.78 9.81", "H -3.94 10.58 9.81", "H 4.59 1.95 9.79", "H 2.65 6.81 9.78", "H 9.25 3.01 9.77", "N 8.81 0.12 9.48", "N 2.19 3.88 9.46", "N -4.36 7.61 9.14", "Si 1.15 5.21 9.04", "Si 7.73 1.42 9.04", "Si 10.51 0.26 9.03", "Si 3.89 4.04 9.02", "Si -2.67 7.84 8.99", "Si 7.74 8.96 8.99", "Si 8.15 6.03 8.98", "N -4.44 10.34 8.96", "N 4.59 10.10 8.94", "N -1.98 6.30 8.94", "N 4.56 2.49 8.94", "N 6.47 6.15 8.94", "N 2.16 6.55 8.94", "N 8.73 2.77 8.93", "H 1.96 1.86 8.31", "H 1.95 9.44 8.31", "N -2.17 11.39 7.68", "N 4.41 7.59 7.67", "N -2.18 3.81 7.65", "Si 5.43 6.20 7.58", "Si 5.08 1.59 7.58", "N 6.81 1.36 7.58", "Si -1.48 5.40 7.58", "Si 5.08 9.19 7.57", "N 0.24 5.15 7.57", "Si -3.90 11.18 7.57", "N 4.34 4.83 7.56", "Si 9.25 3.63 7.55", "N 10.94 1.03 7.55", "Si 2.69 7.39 7.55", "N 6.80 8.99 7.54", "N -2.17 8.62 7.54", "N 8.59 5.21 7.53", "Si -1.17 10.02 7.53", "Si -1.19 2.42 7.52", "N 2.00 1.33 7.45", "N 2.01 8.93 7.44", "N 8.78 0.00 6.15", "N 2.20 3.78 6.15", "N 4.65 2.42 6.11", "N -4.38 7.60 6.11", "N -1.94 6.22 6.11", "Si 7.74 1.39 6.11", "N 6.36 6.17 6.11", "N 4.64 10.02 6.11", "N 8.75 2.80 6.10", "Si 3.91 4.00 6.10", "Si 1.17 5.17 6.10", "Si 1.50 2.20 6.10", "Si 10.49 0.20 6.10", "N -4.38 10.37 6.10", "Si 7.74 8.98 6.09", "Si -2.66 7.80 6.09", "N -0.23 2.40 6.09", "Si 1.51 9.81 6.09", "N 2.20 6.56 6.09", "Si 8.09 6.01 6.09", "N -0.22 10.01 6.09"]}, "run_times": ["r²SCAN+rVV10 relaxation of the starting surface in our DFT code, with other functionals' single points (141 atoms): 465 s on 16 vCPUs (AMD EPYC).", "r²SCAN+rVV10 relaxations of a gas in our DFT code, with other functionals' single points, 5 runs (2 to 5 atoms): 56 to 1,851 s each on 8 vCPUs (AMD EPYC).", "relaxations with the treatment undone, on the learned potential PET-MAD-S (1.6): 163 s on 16 vCPUs (AMD EPYC 9755).", "HSE06 single points in our DFT code, from r²SCAN+rVV10's states (141 atoms): 1,055 s on 32 vCPUs (AMD EPYC 9755).", "basin hopping on the learned potentials PET-MAD-XS and PET-MAD-S (1.6), 3 runs (145 atoms): 1,881 to 3,083 s each on 16 vCPUs (AMD EPYC).", "random changes to structures, with no calculation: 9 s on 4 vCPUs (Intel Xeon).", "relaxations with a learned potential, and not DFT, 2 runs (145 atoms): 1 to 33 s each on one shared H100.", "r²SCAN+rVV10 relaxations of a coverage's candidates in our DFT code, with other functionals' single points, 2 runs (145 atoms): 1,045 to 3,720 s each on 16 vCPUs (AMD EPYC 9755, Intel Xeon 6975P-C).", "r²SCAN+rVV10 relaxations of the surfaces that products leave behind, in our DFT code, with other functionals' single points (140 atoms): 793 s on 16 vCPUs (Intel Xeon 6975P-C).", "HSE06 single points in our DFT code, from r²SCAN+rVV10's states (145 atoms): 57 s on one H100."]}